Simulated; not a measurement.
{"formula": "ScGa7N8", "space_group": "Cm", "property": "self-trapping of a carrier as a small polaron", "of": {"carrier": "hole"}, "method": {"name": "r²SCAN supercell at one k-point, searched from several distortions in PBEsol, with the carrier's self-interaction avoided by taking its energy from an orbital of the distorted, neutral cell and its forces from a run with a twentieth of it, and corrected for the cell's size", "program": "VASP 6.6.1, with our DFT code for the permittivities, and pydefect 0.10.1 for the correction", "known_error": "In 34 cases in oxides and halides, of which only three were free holes, it agreed with measurement on whether a carrier traps itself."}, "notes": ["Only a few of the crystal's bonds and sites were distorted, so a trap elsewhere isn't ruled out.", "The remaining notes are on the crystal's structure and ground state.", "The gap in r²SCAN is typically 20 to 30% too narrow, by our tests."], "caution": "Some of these results are doubtful; see the notes after them.", "values": {"trapping_energy_eV": 0.0}, "structure": {"cell": {"a": 10.434, "b": 6.445, "c": 7.64, "beta": 133}, "sites": [["Sc", "2a", 0, 0, 0], ["Ga", "2a", 0.0884, 0, 0.6671], ["Ga", "2a", 0.504, 0, 0.0043], ["Ga", "2a", 0.5812, 0, 0.6645], ["Ga", "4b", 0.2518, 0.2526, 0.5012], ["Ga", "4b", 0.338, 0.248, 0.1709], ["N", "2a", 0.1984, 0, 0.9997], ["N", "2a", 0.2771, 0, 0.6679], ["N", "2a", 0.6937, 0, 0.0023], ["N", "2a", 0.7623, 0, 0.6538], ["N", "4b", 0.027, 0.2599, 0.1763], ["N", "4b", 0.4406, 0.2518, 0.5021]], "relaxed_in": "r²SCAN", "starting_structure": "an ordered model of a disordered alloy, made by putting other elements into a structure from the Materials Project or the Crystallography Open Database and relaxing it with the learned potential PET-OMat"}, "ground_state": {"method": "r²SCAN", "program": "our DFT code", "energy_above_hull_meV_per_atom": 71, "magnetic_order": "none"}, "notes_on_the_results": {"notes": ["The supercell has 64 atoms, and its images lie 10.0 Å apart. In that cell, at one mean-value k-point, away from Γ, VASP relaxed three starting distortions with PBEsol, and then with r²SCAN the lowest that stayed localised and the likeliest that didn't. In r²SCAN, at that k-point, the undistorted cell's highest filled orbital is 73% on N and 22% on Ga, counting only what lies within spheres about the atoms.", "No self-trapped hole was found. Held on a pair of N that were 3.08 Å apart, it costs 0.02 eV more than a free hole at the valence-band top, and is on the verge of spreading out. So the trapping energy is given as 0, though that cost is within this method's error. A large polaron, wider than the cell, isn't ruled out.", "A starting distortion around a single atom was calculated for N, and for no other element. A lower state may have been missed, since the starting structures covered three of the six sites of N."]}, "run_times": {"this_property": ["Our DFT code, r²SCAN single point (16 atoms, 45 k-points): 11 s on 4 vCPUs (Intel Xeon 6975P-C).", "Our DFT code, r²SCAN DFPT Γ-point phonons, permittivity and Born charges with their ground state (16 atoms, 96 k-points, further k-points of its own for the field's response): 2.6 min on 4 vCPUs (AMD EPYC 9R45).", "pydefect, finite-size charge corrections, 5 runs: 2 to 4 s each on 4 vCPUs (AMD EPYC), summing to 13 s."]}}